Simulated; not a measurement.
{"series": "Core levels after adsorption of water and the alcohols, ROH, on bare Cu(111)", "what_changes": "the group R", "about": "These values are gathered from the members' own records, and the series may have further members that aren't given here. A pair of members is compared in the methods that have both. The methods disagree on it if two put it in opposite orders, each by more than any stated margin, and it's otherwise too close to tell if one is within that margin. Signs are counted likewise. A percentage is null where the mean size is within the margin. Agreement between methods doesn't show that they're right.", "quantities": [{"quantity": "O 1s binding energy from the Fermi level, in eV", "methods_and_checks": ["Plane-wave PAW DFT in VASP 6.6.1, as the difference of total energies with and without a core hole, corrected on a surface for the hole's periodic images. Each functional takes the same structure, which r²SCAN+rVV10 in our DFT code relaxed, mostly from a learned potential's proposal. Each element's binding energies are tied to one measured line, so the functionals' agreement on their size shows little, and it's their changes between members that test them. The runs have a frozen core, and on our test molecules r²SCAN's 2p shifts of Al, Si, P and S were on average 6 to 7% larger than all-electron PySCF's, by up to 0.6 eV, and some metals' were off by as large a share or more. A small shift whose initial- and final-state parts nearly cancel can be off by a larger one. A member with unlike atoms of an element gives the sort that its note names. Unless the quantity names an element, that atom can be of another element from one member to the next, as the one that binds comes first. Outside metals each face has its own zero, its vacuum level, so a change of binding energy between faces includes that of their potentials, and spectra wouldn't show it as it stands. Members can differ in their site and coverage, and their own records have the known errors."], "members": [{"member": "H2O", "note": "1s of O in H2O, bonded to 2 H, and to Cu of the surface", "r²SCAN": 533.23, "RPBE": 533.15, "PBEsol": 533.1}, {"member": "EtOH", "note": "1s of O in EtOH, bonded to H and C, and to Cu of the surface", "r²SCAN": 533.09, "RPBE": 533.06, "PBEsol": 533.04}, {"member": "iPrOH", "note": "1s of O in iPrOH, bonded to H and C, and to Cu of the surface", "r²SCAN": 532.7, "RPBE": 532.7, "PBEsol": 532.67}, {"member": "BuOH", "note": "1s of O in BuOH, bonded to H and C, and to Cu of the surface; its sort is unchecked against measurements", "r²SCAN": 532.87, "RPBE": 532.84, "PBEsol": 532.83}, {"member": "tBuOH", "note": "1s of O in tBuOH, bonded to H and C, and to Cu of the surface; its sort is unchecked against measurements", "r²SCAN": 532.69, "RPBE": 532.68, "PBEsol": 532.66}], "agreement": {"margin": 0.1, "all methods": {"on_each_member's_sign": {"agree": 5, "disagree": 0}, "on_each_pair's_order": {"agree": 8, "disagree": 0, "too_close_to_tell": 2}}, "RPBE against r²SCAN": {"on_each_member's_sign": {"agree": 5, "disagree": 0}, "on_each_pair's_order": {"agree": 8, "disagree": 0, "too_close_to_tell": 2}, "mean_difference": -0.03, "mean_absolute_difference_as_percent_of_the_mean_size": 0.0, "mean_absolute_difference_in_changes_between_members_as_percent_of_their_mean_size": 12.2}, "PBEsol against r²SCAN": {"on_each_member's_sign": {"agree": 5, "disagree": 0}, "on_each_pair's_order": {"agree": 8, "disagree": 0, "too_close_to_tell": 2}, "mean_difference": -0.056, "mean_absolute_difference_as_percent_of_the_mean_size": 0.0, "mean_absolute_difference_in_changes_between_members_as_percent_of_their_mean_size": 15.0}}}, {"quantity": "shift of the named atom's line from the free molecule's, in eV", "methods_and_checks": ["Plane-wave PAW DFT in VASP 6.6.1, as the difference of total energies with and without a core hole, corrected on a surface for the hole's periodic images. Each functional takes the same structure, which r²SCAN+rVV10 in our DFT code relaxed, mostly from a learned potential's proposal. Each element's binding energies are tied to one measured line, so the functionals' agreement on their size shows little, and it's their changes between members that test them. The runs have a frozen core, and on our test molecules r²SCAN's 2p shifts of Al, Si, P and S were on average 6 to 7% larger than all-electron PySCF's, by up to 0.6 eV, and some metals' were off by as large a share or more. A small shift whose initial- and final-state parts nearly cancel can be off by a larger one. A member with unlike atoms of an element gives the sort that its note names. Unless the quantity names an element, that atom can be of another element from one member to the next, as the one that binds comes first. Outside metals each face has its own zero, its vacuum level, so a change of binding energy between faces includes that of their potentials, and spectra wouldn't show it as it stands. Members can differ in their site and coverage, and their own records have the known errors."], "members": [{"member": "H2O", "note": "1s of O in H2O, bonded to 2 H, and to Cu of the surface; counted from free H2O's O bonded to 2 H", "r²SCAN": -1.82, "RPBE": -2.14, "PBEsol": -1.88}, {"member": "EtOH", "note": "1s of O in EtOH, bonded to H and C, and to Cu of the surface; counted from free EtOH's O bonded to H and C", "r²SCAN": -0.83, "RPBE": -1.06, "PBEsol": -0.87}, {"member": "iPrOH", "note": "1s of O in iPrOH, bonded to H and C, and to Cu of the surface; counted from free iPrOH's O bonded to H and C", "r²SCAN": -0.95, "RPBE": -1.15, "PBEsol": -0.97}, {"member": "BuOH", "note": "1s of O in BuOH, bonded to H and C, and to Cu of the surface; counted from free BuOH's O bonded to H and C; its sort is unchecked against measurements", "r²SCAN": -0.93, "RPBE": -1.15, "PBEsol": -0.96}, {"member": "tBuOH", "note": "1s of O in tBuOH, bonded to H and C, and to Cu of the surface; counted from free tBuOH's O bonded to H and C; its sort is unchecked against measurements", "r²SCAN": -0.73, "RPBE": -0.94, "PBEsol": -0.76}], "agreement": {"margin": 0.1, "all methods": {"on_each_member's_sign": {"agree": 5, "disagree": 0}, "on_each_pair's_order": {"agree": 6, "disagree": 0, "too_close_to_tell": 4}}, "RPBE against r²SCAN": {"on_each_member's_sign": {"agree": 5, "disagree": 0}, "on_each_pair's_order": {"agree": 6, "disagree": 0, "too_close_to_tell": 4}, "mean_difference": -0.236, "mean_absolute_difference_as_percent_of_the_mean_size": 22.4, "mean_absolute_difference_in_changes_between_members_as_percent_of_their_mean_size": 11.3}, "PBEsol against r²SCAN": {"on_each_member's_sign": {"agree": 5, "disagree": 0}, "on_each_pair's_order": {"agree": 6, "disagree": 0, "too_close_to_tell": 4}, "mean_difference": -0.036, "mean_absolute_difference_as_percent_of_the_mean_size": 3.4, "mean_absolute_difference_in_changes_between_members_as_percent_of_their_mean_size": 3.9}}}, {"quantity": "shift from the substrate's own line, of a surface atom that the species has changed, in eV", "methods_and_checks": ["Plane-wave PAW DFT in VASP 6.6.1, as the difference of total energies with and without a core hole, corrected on a surface for the hole's periodic images. Each functional takes the same structure, which r²SCAN+rVV10 in our DFT code relaxed, mostly from a learned potential's proposal. Each element's binding energies are tied to one measured line, so the functionals' agreement on their size shows little, and it's their changes between members that test them. The runs have a frozen core, and on our test molecules r²SCAN's 2p shifts of Al, Si, P and S were on average 6 to 7% larger than all-electron PySCF's, by up to 0.6 eV, and some metals' were off by as large a share or more. A small shift whose initial- and final-state parts nearly cancel can be off by a larger one. A member with unlike atoms of an element gives the sort that its note names. Unless the quantity names an element, that atom can be of another element from one member to the next, as the one that binds comes first. Outside metals each face has its own zero, its vacuum level, so a change of binding energy between faces includes that of their potentials, and spectra wouldn't show it as it stands. Members can differ in their site and coverage, and their own records have the known errors."], "members": [{"member": "H2O", "note": "2p3/2 of surface Cu bonded to 9 Cu, and to O of the species", "r²SCAN": -0.38, "RPBE": -0.38, "PBEsol": -0.38}, {"member": "EtOH", "note": "2p3/2 of surface Cu bonded to 9 Cu, and to O of the species", "r²SCAN": -0.38, "RPBE": -0.38, "PBEsol": -0.38}, {"member": "iPrOH", "note": "2p3/2 of surface Cu bonded to 9 Cu, and to O of the species", "r²SCAN": -0.38, "RPBE": -0.38, "PBEsol": -0.39}, {"member": "BuOH", "note": "2p3/2 of surface Cu bonded to 9 Cu, and to O of the species; its sort is unchecked against measurements", "r²SCAN": -0.37, "RPBE": -0.37, "PBEsol": -0.37}, {"member": "tBuOH", "note": "2p3/2 of surface Cu bonded to 9 Cu, and to O of the species; its sort is unchecked against measurements", "r²SCAN": -0.37, "RPBE": -0.38, "PBEsol": -0.38}], "agreement": {"margin": 0.1, "all methods": {"on_each_member's_sign": {"agree": 5, "disagree": 0}, "on_each_pair's_order": {"agree": 0, "disagree": 0, "too_close_to_tell": 10}}, "RPBE against r²SCAN": {"on_each_member's_sign": {"agree": 5, "disagree": 0}, "on_each_pair's_order": {"agree": 0, "disagree": 0, "too_close_to_tell": 10}, "mean_difference": -0.002, "mean_absolute_difference_as_percent_of_the_mean_size": 0.5, "mean_absolute_difference_in_changes_between_members_as_percent_of_their_mean_size": null}, "PBEsol against r²SCAN": {"on_each_member's_sign": {"agree": 5, "disagree": 0}, "on_each_pair's_order": {"agree": 0, "disagree": 0, "too_close_to_tell": 10}, "mean_difference": -0.004, "mean_absolute_difference_as_percent_of_the_mean_size": 1.1, "mean_absolute_difference_in_changes_between_members_as_percent_of_their_mean_size": null}}}, {"quantity": "C 1s binding energy from the Fermi level, in eV", "methods_and_checks": ["Plane-wave PAW DFT in VASP 6.6.1, as the difference of total energies with and without a core hole, corrected on a surface for the hole's periodic images. Each functional takes the same structure, which r²SCAN+rVV10 in our DFT code relaxed, mostly from a learned potential's proposal. Each element's binding energies are tied to one measured line, so the functionals' agreement on their size shows little, and it's their changes between members that test them. The runs have a frozen core, and on our test molecules r²SCAN's 2p shifts of Al, Si, P and S were on average 6 to 7% larger than all-electron PySCF's, by up to 0.6 eV, and some metals' were off by as large a share or more. A small shift whose initial- and final-state parts nearly cancel can be off by a larger one. A member with unlike atoms of an element gives the sort that its note names. Unless the quantity names an element, that atom can be of another element from one member to the next, as the one that binds comes first. Outside metals each face has its own zero, its vacuum level, so a change of binding energy between faces includes that of their potentials, and spectra wouldn't show it as it stands. Members can differ in their site and coverage, and their own records have the known errors."], "members": [{"member": "EtOH", "note": "1s of C in EtOH, bonded to 2 H, O and C; its own record has a doubt. With a hole in every cell the work function is under 2 eV, so the species probably draws too many electrons.", "r²SCAN": 286.63, "RPBE": 286.59, "PBEsol": 286.5}, {"member": "iPrOH", "note": "1s of C in iPrOH, bonded to H, O and 2 C", "r²SCAN": 286.44, "RPBE": 286.41, "PBEsol": 286.36}, {"member": "BuOH", "note": "1s of C in BuOH, bonded to 2 H, O and C; its sort is unchecked against measurements", "r²SCAN": 286.51, "RPBE": 286.46, "PBEsol": 286.37}, {"member": "tBuOH", "note": "1s of C in tBuOH, bonded to O and 3 C; its own record has a doubt; its sort is unchecked against measurements. With a hole in every cell the work function is under 2 eV, so the species probably draws too many electrons.", "r²SCAN": 286.93, "RPBE": 286.91, "PBEsol": 286.89}], "agreement": {"margin": 0.1, "all methods": {"on_each_member's_sign": {"agree": 4, "disagree": 0}, "on_each_pair's_order": {"agree": 5, "disagree": 0, "too_close_to_tell": 1}}, "RPBE against r²SCAN": {"on_each_member's_sign": {"agree": 4, "disagree": 0}, "on_each_pair's_order": {"agree": 5, "disagree": 0, "too_close_to_tell": 1}, "mean_difference": -0.035, "mean_absolute_difference_as_percent_of_the_mean_size": 0.0, "mean_absolute_difference_in_changes_between_members_as_percent_of_their_mean_size": 6.3}, "PBEsol against r²SCAN": {"on_each_member's_sign": {"agree": 4, "disagree": 0}, "on_each_pair's_order": {"agree": 5, "disagree": 0, "too_close_to_tell": 1}, "mean_difference": -0.0975, "mean_absolute_difference_as_percent_of_the_mean_size": 0.0, "mean_absolute_difference_in_changes_between_members_as_percent_of_their_mean_size": 22.0}}}]}